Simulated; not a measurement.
{"formula": "EuY2Te4", "space_group": "P2/m", "property": "relaxed structure and formation energy", "method": {"name": "r²SCAN+rVV10", "program": "dft"}, "notes": ["A learned potential took the relaxation's first steps, and DFT finished it. No distortion of lower symmetry was looked for, except any that an order of spins or orbitals brings, so the crystal may be unstable against one.", "The hull is built from a list of measured and predicted phases of these elements, in the same method. Most of those were relaxed by a learned potential and then loosely by DFT, which in a few left the potential's cell as it was.", "In our tests the cohesive energies of 22 transition metals missed by 0.4 eV per atom on average, and a compound carries its elements' errors in proportion.", "A label such as Y1 counts that element's sites, in the structure's order.", "r²SCAN can make the volume of a compound of divalent Eu 5% too small."], "caution": "Some of these results are doubtful; see the notes after them.", "values": {"formation_energy_eV_per_atom": -1.757, "energy_above_hull_meV_per_atom": 10, "cohesive_energy_eV_per_atom": 4.77, "band_gap_eV": 0.0, "states_at_fermi_level_per_eV_per_atom": 0.16, "unenhanced_sommerfeld_coefficient_mJ_per_K2_per_mol_of_atoms": 0.37, "density_g_per_cm3": 5.66, "volume_Å3_per_atom": 35.23, "magnetic_order": "ferromagnetic", "kind_of_order_is_decided_in_this_method": false, "net_moment_μB_per_formula_unit": 7.0, "formation_energy_with_spin_orbit_eV_per_atom": -1.748, "band_gap_with_spin_orbit_eV": 0.0, "states_at_fermi_level_with_spin_orbit_per_eV_per_atom": null, "dimensions_of_bonding": 3, "is_polar": false, "nearest_neighbours_Å": {"Y–Te": 3.03, "Eu–Te": 3.19}, "neighbours": {"Eu": "6 Te (2 at 3.19 and 4 at 3.22 Å) [EuTe₆ octahedron, angles 86 to 94°]", "Y1": "6 Te (4 at 3.09 and 2 at 3.12 Å) [YTe₆ octahedron]", "Y2": "6 Te (2 at 3.03 and 4 at 3.08 Å) [YTe₆ octahedron]", "Te1": "3 Y (1 at 3.03 and 2 at 3.09 Å) and 1 Eu at 3.19 Å", "Te2": "3 Y (2 at 3.08 and 1 at 3.12 Å) and 2 Eu at 3.22 Å"}, "lowest_mixture_of_other_formulas": [{"formula": "Y2Te3", "space_group": "Fddd", "share_of_atoms": 0.714, "formation_energy_eV_per_atom": -1.685, "structure_is_from": "the Materials Project"}, {"formula": "EuTe", "space_group": "Fm-3m", "share_of_atoms": 0.286, "formation_energy_eV_per_atom": -1.973, "structure_is_from": "the Materials Project"}], "energy_above_that_mixture_meV_per_atom": 10}, "structure": {"cell": {"a": 7.529, "b": 4.408, "c": 7.816, "beta": 108.11}, "sites": [["Eu", "1a", 0, 0, 0], ["Y", "1f", 0, 0.5, 0.5], ["Y", "1g", 0.5, 0, 0.5], ["Te", "2m", 0.2471, 0, 0.7346], ["Te", "2n", 0.2621, 0.5, 0.2593]], "relaxed_in": "r²SCAN+rVV10", "before_relaxation": {"source": "a calculated one, made by putting other elements into a structure from the Materials Project or the Crystallography Open Database and relaxing it with the learned potential PET-OMat", "space_group": "P2/m", "cell": {"a": 7.591, "b": 4.443, "c": 7.844, "beta": 107.99}, "sites": [["Eu", "1a", 0, 0, 0], ["Y", "1f", 0, 0.5, 0.5], ["Y", "1g", 0.5, 0, 0.5], ["Te", "2m", 0.2458, 0, 0.7331], ["Te", "2n", 0.263, 0.5, 0.2603]]}}, "notes_on_the_results": {"notes": ["The values with spin–orbit coupling rest on a further run, with no atom moved and the spins started along c. All the others leave it out. The states vary steeply with energy near the Fermi level, so their average can be far from the density at that level itself.", "The states at the Fermi level are averaged over about 0.1 eV. Its bands overlap so little that this average may be what gives it most of them, so they and the Sommerfeld coefficient are only rough.", "Through its 6 Te, Eu shares edges with 2 Eu and 6 Y, and corners with 6 Y. Through its 6 Te, Y1 shares edges with 4 Eu and 6 Y. Through its 6 Te, Y2 shares edges with 2 Eu and 6 Y, and corners with 6 Eu.", "The formation energy is relative to distorted bcc Eu (antiferromagnetic in r²SCAN+rVV10), hcp Y (ferromagnetic in r²SCAN+rVV10, unlike the real metal; the moments lower that metal by about 40 meV per Y atom) and trigonal Te.", "Another structure of this formula, one built by analogy with a form of BaY₂Te₄, in space group Pnma, lies 6 meV per atom below the crystal. That structure has a formation energy of −1.763 eV per atom and 33.5 Å³ per atom, and is listed with 28 atoms in its primitive cell. On its own mesh of k-points, that structure's gap is 0.2 eV in r²SCAN+rVV10 (a full calculation may find another magnetic order, and a gap that differs by about 1 eV).", "The relaxed crystal is itself among the listed phases, one built by analogy with a form of CaY₂Te₄.", "The magnetic order is undecided, since the lowest states are too close to rank with confidence.", "It has no gap, as the valence and conduction bands overlap, by at least 0.08 eV. r²SCAN puts europium's filled 4f states too high, which often closes a gap, and then makes its magnetic order unreliable. In that functional the crystal's electrons nearly fill whole bands, so the real one may well be a semiconductor.", "With spin–orbit coupling it has no gap, as the valence and conduction bands, of both spins together, overlap by at least 0.02 eV. Without it there is none, as they overlap by at least 0.08 eV. The two overlaps come from different k-points, so a change in them needn't all be the coupling's.", "r²SCAN+rVV10 can choose the wrong magnetic order in a metal."], "on_the_method": {"known_error": "On compounds with a large volume per atom in our tests, it missed measured formation enthalpies by 0.06 eV per atom and volumes by 1.7% on average. Its competing phases and elements may have used any of our builds. Put on one zero, their energies agreed within 0.13 meV per atom in nine of ten, but about one magnetic run in fifty ended in another state."}}, "run_times": {"relaxation_and_ground_state": ["r²SCAN+rVV10 single point (7 atoms, 36 k-points, spin-polarised): 15 s on 4 vCPUs (Intel Xeon).", "r²SCAN+rVV10 single point, 10 runs (spin-polarised, light settings): from 5 s (7 atoms, 128 k-points) to 44 s (28 atoms, 32 k-points) on 16 vCPUs, summing to 3.2 min.", "r²SCAN+rVV10 relaxation, 5 runs (spin-polarised): from 27 s (7 atoms, 150 k-points, 5 steps) to 89 s (7 atoms, 378 k-points, 3 steps) on 16 vCPUs (Intel Xeon), summing to 4.6 min.", "r²SCAN+rVV10 single point with band energies, 4 runs (7 atoms, 384 k-points, spin-polarised): from 10 s (bands at 27 k-points) to 29 s (bands at 265 k-points) on 16 vCPUs, summing to 61 s.", "r²SCAN+rVV10 single point with density of states (7 atoms, 80 k-points, 640-point k-mesh for the density of states, spin-polarised): 18 s on 16 vCPUs (AMD EPYC).", "r²SCAN+rVV10+SOC single point with density of states (7 atoms, 80 k-points, 640-point k-mesh for the density of states): 1.7 min on 16 vCPUs (AMD EPYC).", "r²SCAN+rVV10+SOC single point with band energies (7 atoms, 80 k-points, bands at 19 k-points): 22 s on 16 vCPUs (Intel Xeon).", "Together these used 3.0 vCPU-hours."]}}